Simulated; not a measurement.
{"formula": "Co2NiIr", "space_group": "P2/m", "property": "relaxed structure and formation energy", "method": {"name": "r²SCAN", "program": "dft", "known_error": "On magnetic metals in our tests, it missed measured formation enthalpies by 0.08 eV per atom and volumes by 2% on average. Its competing phases and elements may have used any of our builds. Put on one zero, their energies agreed within 0.13 meV per atom in nine of ten, but about one magnetic run in fifty ended in another state."}, "notes": ["A learned potential took the relaxation's first steps, and DFT finished it. No distortion of lower symmetry was looked for, except any that an order of spins or orbitals brings, so the crystal may be unstable against one.", "The values with spin–orbit coupling rest on a further run, with no atom moved and the spins started along c. All the others leave it out.", "The hull is built from a list of measured and predicted phases of these elements, in the same method. Most of those were relaxed by a learned potential and then loosely by DFT, which in a few left the potential's cell as it was.", "In our tests the cohesive energies of 22 transition metals missed by 0.4 eV per atom on average, and a compound carries its elements' errors in proportion.", "The states at the Fermi level are averaged over about 0.1 eV.", "A label such as Co1 counts that element's sites, in the structure's order.", "The formation energy is relative to ferromagnetic fcc Co (lower in r²SCAN than its usual form), ferromagnetic fcc Ni and fcc Ir.", "Our list of phases has no other structure of this formula, so none was compared.", "r²SCAN puts the magnetic metals Cr, Fe and Co too low in energy beside many of their compounds, so one that has been made can seem unstable, most of all where that element is among its competing phases. In our tests, the formation energies of CoSb, Co₂P, Zr₂Co, HfCo₂, FeGe, FeSi and Cr₃Si lay about 0.1 to 0.2 eV per atom above measured ones, but those of Pt's alloys with Cr or Fe (CrPt₃, FePt, FePt₃ and Fe₃Pt) lay about as far below.", "r²SCAN can give a metal moments that are too large, or that the real one lacks, and can choose the wrong order."], "structure": {"cell": {"a": 4.362, "b": 2.599, "c": 4.393, "beta": 108.28}, "sites": [["Co", "1a", 0, 0, 0], ["Co", "1e", 0.5, 0.5, 0], ["Ni", "1f", 0, 0.5, 0.5], ["Ir", "1g", 0.5, 0, 0.5]], "relaxed_in": "r²SCAN", "before_relaxation": {"source": "a calculated one from the Alexandria database", "space_group": "P2/m", "cell": {"a": 4.418, "b": 2.592, "c": 4.438, "beta": 108.77}, "sites": [["Co", "1a", 0, 0, 0], ["Co", "1e", 0.5, 0.5, 0], ["Ni", "1f", 0, 0.5, 0.5], ["Ir", "1g", 0.5, 0, 0.5]]}}, "values": {"formation_energy_eV_per_atom": 0.025, "energy_above_hull_meV_per_atom": 43, "cohesive_energy_eV_per_atom": 5.28, "band_gap_eV": 0.0, "states_at_fermi_level_per_eV_per_atom": 1.05, "unenhanced_sommerfeld_coefficient_mJ_per_K2_per_mol_of_atoms": 2.48, "density_g_per_cm3": 12.95, "volume_Å3_per_atom": 11.82, "magnetic_order": "ferromagnetic", "kind_of_order_is_decided_in_this_method": true, "net_moment_μB_per_formula_unit": 5.03, "formation_energy_with_spin_orbit_eV_per_atom": 0.018, "band_gap_with_spin_orbit_eV": 0.0, "states_at_fermi_level_with_spin_orbit_per_eV_per_atom": 1.02, "dimensions_of_bonding": 3, "is_polar": false, "nearest_neighbours_Å": {"Co–Co": 2.54, "Ni–Ir": 2.54}, "neighbours": {"Co1": "6 Co (4 at 2.54 and 2 at 2.60 Å), 4 Ni at 2.55 Å and 2 Ir at 2.56 Å [cuboctahedron]", "Co2": "6 Co (4 at 2.54 and 2 at 2.60 Å), 4 Ir at 2.55 Å and 2 Ni at 2.56 Å [cuboctahedron]", "Ni": "4 Ir at 2.54 Å, 6 Co (4 at 2.55 and 2 at 2.56 Å) and 2 Ni at 2.60 Å [cuboctahedron]", "Ir": "4 Ni at 2.54 Å, 6 Co (4 at 2.55 and 2 at 2.56 Å) and 2 Ir at 2.60 Å [cuboctahedron]"}, "lowest_mixture_of_other_formulas": [{"formula": "Co3Ni", "space_group": "P6_3/mmc", "share_of_atoms": 0.667, "formation_energy_eV_per_atom": -0.021, "structure_is_from": "the Materials Project"}, {"formula": "NiIr", "space_group": "I4_1/amd", "share_of_atoms": 0.167, "formation_energy_eV_per_atom": -0.021, "structure_is_from": "Alexandria"}, {"formula": "Ir", "share_of_atoms": 0.167}], "energy_above_that_mixture_meV_per_atom": 43}, "run_times": {"relaxation_and_ground_state": ["The learned potential PET-OMat, first guess at the structure, which DFT may not use (4 atoms): 7 s on 4 vCPUs (Intel Xeon).", "r²SCAN single point, 9 runs (4 atoms): from 12 s (210 k-points, spin-polarised) to 32 s (960 k-points, spin-polarised, light settings) on 4 vCPUs (Intel Xeon), summing to 3.5 min.", "r²SCAN single point, 11 runs (spin-polarised): from 13 s (8 atoms, 480 k-points, light settings) to 38 s (8 atoms, 990 k-points) on 16 vCPUs, summing to 4.2 min.", "r²SCAN relaxation, 6 runs (spin-polarised): from 15 s (4 atoms, 768 k-points, 6 steps) to 67 s (4 atoms, 4,290 k-points, 5 steps) on 16 vCPUs, summing to 3.7 min.", "r²SCAN single point with band energies, 2 runs (4 atoms, 4,290 k-points, bands at 601 k-points, spin-polarised): 38 to 42 s each on 16 vCPUs (Intel Xeon).", "r²SCAN single point with density of states (4 atoms, 2,904 k-points, spin-polarised): 38 s on 16 vCPUs (Intel Xeon).", "r²SCAN+SOC single point with density of states (4 atoms, 2,904 k-points): 61 s on 16 vCPUs (Intel Xeon).", "Together these used 3.1 vCPU-hours."]}}